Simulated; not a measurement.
{"formula": "Na5MnZr2F15", "space_group": "Cmcm", "property": "magnetic ground state among collinear orders", "method": {"name": "r²SCAN+U (U = 1.7 eV on Mn)", "program": "dft", "known_error": "On oxides and halides with a U in our tests, it told rightly whether a magnet has a net moment or is an antiferromagnet in 158 of 184, missed measured ordered moments by 0.3 μB on average, and gave an order to 10 of 11 that really have none. Its competing phases and elements may have used any of our builds. Put on one zero, their energies agreed within 0.13 meV per atom in nine of ten, but about one magnetic run in fifty ended in another state."}, "notes": ["The moments are spins alone, and a site's is that within a sphere whose radius is about 0.4 of its atom's shortest bond.", "In our tests on five chlorides and bromides, the gap in r²SCAN with a U was up to 1.5 eV too narrow. We have tested no fluoride, whose gap may be several eV too narrow."], "caution": "Some of these results are doubtful; see the notes after them.", "structure": {"cell": {"a": 21.013, "b": 7.667, "c": 7.437}, "sites": [["Na", "4a", 0, 0, 0], ["Na", "8e", 0.2601, 0, 0], ["Na", "8g", 0.1231, 0.2542, 0.25], ["Mn", "4b", 0, 0.5, 0], ["Zr", "8g", 0.1355, 0.7823, 0.25], ["F", "4c", 0, 0.388, 0.25], ["F", "8g", 0.0724, 0.9938, 0.25], ["F", "8g", 0.1614, 0.5241, 0.25], ["F", "8g", 0.1951, 0.9919, 0.25], ["F", "16h", 0.0659, 0.2944, 0.5624], ["F", "16h", 0.1841, 0.2386, 0.5132]], "relaxed_in": "r²SCAN+U (U = 1.7 eV on Mn)", "starting_structure": "a measured one from the Crystallography Open Database"}, "values": {"magnetic_order": "antiferromagnetic", "kind_of_order_is_decided_in_this_method": true, "net_moment_μB_per_formula_unit": 0.0, "site_moments_μB": {"Mn": [4.2, -4.2]}, "list_of_orders": [{"order": "spins opposed in all of the Mn–Mn pairs at 3.72 Å, none at 7.67 Å and all at 11.18 Å", "energy_meV_per_magnetic_atom": -7.3}, {"order": "spins opposed in all of the Mn–Mn pairs at 3.72 Å, all at 7.67 Å and half at 11.18 Å", "energy_meV_per_magnetic_atom": -7.3}, {"order": "the ground state's order (spins opposed in all of the Mn–Mn pairs at 3.72 Å, none at 7.67 Å and none at 11.18 Å)", "energy_meV_per_magnetic_atom": -7.3}, {"order": "spins opposed in half of the Mn–Mn pairs at 3.72 Å, none at 7.67 Å and none at 11.18 Å", "energy_meV_per_magnetic_atom": -3.7}, {"order": "parallel spins", "energy_meV_per_magnetic_atom": 0}]}, "ground_state": {"method": "r²SCAN+U", "program": "dft", "energy_above_hull_meV_per_atom": 5}, "notes_on_the_results": {"notes": ["By their coarse meshes of k-points, the list's energies can be several meV off.", "Spins are opposed in all of the Mn–Mn pairs at 3.72 Å. The spins form alternating (001) layers, 3.7 Å apart.", "This is the lowest state found from nine collinear starts. The list's distances and energies, per Mn, are from rougher runs with fewer k-points, on the structure relaxed from parallel spins. With the full k-points, and relaxed only where that promised a gain, this state lies 7.3 meV per Mn below parallel spins. Relaxing this order promised next to no gain, so its structure is the one to which the parallel start relaxed. The list leaves out further states, from −3.7 up."]}}